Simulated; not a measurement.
{"formula": "Si", "space_group": "Cmcm", "property": "point defect", "of": {"defect": "As on Si's site", "site": ["Si", "8f", 0, 0.2427, 0.0549]}, "method": {"name": "HSE06 supercell at one k-point, with the atoms held where r²SCAN left them after a search in PBEsol, and corrected for its size", "program": "VASP 6.6.1, with our DFT code for the band gap and the permittivities, and pydefect 0.10.1 for the correction", "known_error": "Twenty donors' levels were 0.13 eV from measured ones on average, but the eight deeper than 0.1 eV were 0.3 off and the worst 1.2."}, "notes": ["Only the nearest neighbours are listed, so longer bonds may be left out.", "A shallow level's depth isn't the hybrid's own, since the model takes its mass and permittivity from the study in r²SCAN."], "caution": "Some of these results are doubtful; see the notes after them.", "values": {"host_band_gap_eV": 1.03, "stable_charges": [1, 0], "transition_levels": [{"charges": "+1/0", "above_valence_band_eV": 1.0, "below_conduction_band_eV": 0.03, "kind": "shallow donor"}]}, "measured": ["Measured on Si (Fd-3m): defect level below the conduction band 53.76 meV (for As, donor, 1s(A1) ground state).", "Measured on Si (Fd-3m): defect level below the conduction band 0.05 eV (for As, donor, substitutional).", "Measured on Si (Fd-3m): defect level below the conduction band 0.05 eV (for As, donor, approximate).", "Measured on Si (Fd-3m): defect level below the conduction band 53.7 meV (for As, donor, substitutional).", "Measured on Si (diamond, Fd-3m): defect level below the conduction band 0.054 eV (for As, donor)."], "structure": {"cell": {"a": 3.83, "b": 10.719, "c": 12.685}, "sites": [["Si", "8f", 0, 0.0287, 0.0906], ["Si", "8f", 0, 0.2427, 0.0549], ["Si", "8f", 0, 0.4287, 0.1573]], "relaxed_in": "r²SCAN", "starting_structure": "a calculated one from the Materials Project"}, "ground_state": {"method": "r²SCAN", "program": "our DFT code", "energy_above_hull_meV_per_atom": 110, "magnetic_order": "none"}, "notes_on_the_results": {"notes": ["Charges from +1 to −1 were calculated, in a supercell of 60 atoms whose images lie 10.7 Å apart. There, at one mean-value k-point, away from Γ, VASP relaxed eleven defect structures with PBEsol, and then, with r²SCAN, the best at each charge that the defect held. A relaxation stops, often at its first step in the second functional, once it is predicted to gain under 4 meV more in the first or 8 meV in the second, and that gain is counted. One that runs out of steps may have up to 50 meV left. The size correction (after Kumagai and Oba) uses a static permittivity of 10.4 to 12.9 by axis. Of three sites it is on the one that is lowest at a charge of +1, by 0.00 and 0.07 eV in PBEsol. Its other charges were started only there, and on another site its levels may differ.", "VASP then ran HSE06 on three of the defect's structures and on the perfect cell, with the atoms held. Those are the states that were stable in r²SCAN or might become so, and the hybrid hasn't tested any other charge. The valence-band top is the perfect cell's highest level, moved by r²SCAN's step from its k-point to the true top, and the gap of 1.0 eV is HSE06's by our DFT code.", "As the Fermi level rises through the gap, the defect's charge goes from +1 to 0. (+1/0) is shallow: no deeper state of its electron was found, and a hydrogen-like model with a calculated band mass of 0.3 free-electron masses binds it by roughly 0.031 eV. No negative state was found to be stable in the gap (though the crossing (+1/−1) lies only 0.16 eV inside the conduction band).", "Counting from the valence-band top, the study from r²SCAN's energies, in the same gap, has (+1/0) shallow, about 0.031 eV from the conduction-band bottom by a hydrogen-like model.", "At a charge of +1, it has 4 Si at 2.40 to 2.45 Å, where Si had 4 Si at 2.34 to 2.38 Å.", "At a charge of −1 the extra electrons spread widely from each of the search's usual starting structures that settled in PBEsol, whose conduction band lies too low. So four distorted starting structures were relaxed again at a k-point where that band lies 0.45 eV higher. The lowest structure that kept those electrons localised wasn't the best at that charge back at the usual k-point. A DX centre isn't ruled out.", "The remaining notes are on the crystal's structure and ground state.", "Another structure of this formula, a measured one (COD 4104917) in space group Fd-3m, lies 110 meV per atom below the crystal.", "At its size, the gap in r²SCAN is typically 20 to 40% too narrow, by our tests, and can be under half the real one."]}, "run_times": {"this_property": ["Our DFT code, r²SCAN single point (12 atoms, 40 k-points): 6 s on 4 vCPUs (AMD EPYC).", "Our DFT code, HSE06 single point with band energies (12 atoms, 96 k-points, bands at 2 k-points): 2.2 min on 16 vCPUs (AMD EPYC).", "Our DFT code, r²SCAN single point with band energies (12 atoms, 96 k-points, bands at 4 k-points): 9 s on 4 vCPUs (AMD EPYC).", "Our DFT code, r²SCAN DFPT Γ-point phonons, permittivity and Born charges with their ground state (12 atoms, 180 k-points, 640-point k-mesh for the density and further k-points of its own for the field's response): 2.1 min on 16 vCPUs (AMD EPYC).", "pydefect, finite-size charge corrections, 14 runs: 2 s each on 4 vCPUs (Intel Xeon), summing to 28 s.", "Its runs, timed or not, include those on the perfect crystal, and the semilocal search for the defect's structures."]}}